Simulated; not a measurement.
{"title": "Further dissociation, on bare Cu(111): first CoCp(CO)₂ dissociates at its bond to CO; and in this step the fragment gives CO to the face", "sort": "further dissociation", "process": "Steps of this sort occur in chemical vapour and atomic layer deposition. These molecules and this surface are one of many combinations that were calculated for comparison, and need not be a working process.", "equation": "Co(C₅H₅)(CO)* → Co(C₅H₅)* + CO*", "notation": "A star marks what is bound to the surface. Cp is cyclopentadienyl and CO is carbonyl.", "surface": "bare Cu(111), carrying the product of CoCp(CO)₂ → Co(C₅H₅)(CO)* + CO*. Its Co atom is bonded to three Cu of the face's own", "molecules": ["CoCp(CO)₂, dicarbonyl(cyclopentadienyl)cobalt"], "series": [{"series": "on several surfaces: first CoCp(CO)₂ dissociates at its bond to CO; and in this step the fragment gives CO to the face", "what_changes": "the surface", "here": "bare Cu(111)"}, {"series": "on bare Cu(111): CoCp(CO)₂ loses one CO after another, the first as it arrives from the gas", "what_changes": "the number of ligands already lost", "here": 1}], "method": {"slab": "The slab was cut from the bulk crystal, with 4 atomic layers. The lowest 2 are held at the bulk's places. The cell has r²SCAN+rVV10's own lattice constants. For this record DFT relaxed all but the 32 held atoms of the slab's 79 (CoCu₆₄C₇H₅O₂), in a periodic cell of 10.07 by 10.07 Å at 120° (0.88 nm²) that is 22.5 Å high.", "dft": "Plane-wave PAW DFT in our DFT code, with a cutoff of 540 eV (around which the plane waves fade out), a 4×4 mesh of k-points shifted from Γ by 0.5 and 0.5 of a step, Gaussian smearing of 0.2 eV and a dipole correction. Structures were converged on r²SCAN+rVV10's own forces, to 0.03 eV/Å unless a doubt says otherwise, by our optimiser, in which a learned potential only chooses the next point. Each energy is then a single point with a search for lower electronic states, magnetic ones included. The values in rev-vdW-DF2 and RPBE are such single points on r²SCAN+rVV10's structures, and not those methods' own minima or saddles. RPBE has no dispersion term, so can put a state that dispersion binds, as it does a large adsorbed molecule, far too high.", "search": "Paths were searched with the potential PET-MAD (PET-MAD-S 1.6, learned from r²SCAN without spin), with D3(BJ) added. From 3 choices of reacting atoms it relaxed 201 poses with the bonds half made, tried to climb from 24 of them to saddles, and drove the bonds from 20 other starts, and found 44 paths, repeats included. The choices were of these sorts: towards a Cu atom bonded to one C, one Co and nine Cu; towards a Cu atom bonded to nine Cu. A second learned potential made 137 further searches for saddles. 7 of the lowest paths were then tried in DFT. The record gives one that runs downhill from the gas if there is one, and otherwise the lowest, preferring those without side reactions. Each saddle has a negative curvature in DFT, and was followed down on both sides. A lower path, or another reaction altogether, may exist.", "zero_point_terms": "They are harmonic, from the vibrations of 4 atoms at and around the reacting bonds, with all the others held. Each is for r²SCAN+rVV10's own states, and needn't suit a method whose value is between others."}, "known_errors": ["This sort of step hasn't been checked against measurements. Where 17 of our saddles' energies from the gas were set against experiments, mostly for small molecules on silicon and metals, r²SCAN+rVV10 was off by 0.38 eV on average (70% of their mean size), and too low in 16. On the same structures the error was 0.30 eV (55%) in rev-vdW-DF2, 0.28 eV (51%) in RPBE.", "In 97 random steps of this kind, searched with one potential, a second search with twice the tries found a path more than 0.1 eV lower, or one with no barrier, in 16, where barriers averaged 0.9 eV. Three slower ones hadn't ended, and neither search can find a mechanism that wasn't among its routes.", "On our structures, mostly of non-metals, VASP's single points repeated 133 of r²SCAN+rVV10's barriers to 0.008 eV on average (1% of their mean size), and 159 reaction energies to 0.012 eV (1%). A finer k-mesh moved such values by under 0.01 eV on average (under 1%), and by 0.17 eV at most.", "Energies are electronic ones, extrapolated to no smearing, with no zero-point, thermal or entropy terms and no spin–orbit coupling. They hold for this slab and coverage, and the slab's size wasn't varied for this case."], "reacting_bonds": {"site_and_mechanism": "towards a Cu atom bonded to one C, one Co and nine Cu", "bonds_to_break": ["Co65–C76"]}, "outcome": "One saddle was found on the path.", "values": [{"quantity": "barrier", "definition": "The energy of the saddle less that of the surface before the step.", "eV": {"r²SCAN+rVV10": 0.81, "rev-vdW-DF2": 1.11, "RPBE": 1.06}, "agreement": "The slab's 2 methods with dispersion span 0.30 eV, or 37% of r²SCAN+rVV10's value.", "zero_point_term_to_add_eV": {"r²SCAN+rVV10": -0.05}}, {"quantity": "reverse barrier", "definition": "The energy of the saddle less that of the path's end.", "eV": {"r²SCAN+rVV10": 0.2, "rev-vdW-DF2": 0.13, "RPBE": 0.31}, "agreement": "The slab's 2 methods with dispersion span 0.07 eV, or 35% of r²SCAN+rVV10's value.", "zero_point_term_to_add_eV": {"r²SCAN+rVV10": 0.0}}, {"quantity": "reaction energy", "definition": "The energy of the path's end less that of the surface before the step. It's negative where the step releases energy. The product is the minimum in which this path ends, and may not be the lowest.", "eV": {"r²SCAN+rVV10": 0.61, "rev-vdW-DF2": 0.98, "RPBE": 0.74}, "agreement": "The slab's 2 methods with dispersion agree on the sign, and span 0.37 eV, or 61% of r²SCAN+rVV10's value. RPBE, without dispersion, has the same sign as r²SCAN+rVV10.", "zero_point_term_to_add_eV": {"r²SCAN+rVV10": -0.05}}, {"quantity": "reaction energy to the lowest product found", "definition": "The same equation's energy, to the lowest product of a separate search over sites and conformers, which a learned potential proposed and DFT relaxed. No path to that product was calculated. This case's series take this value. Its route or site, before it relaxed: towards a Cu atom bonded to one C, one Co and nine Cu. In it Co65 is bonded to C66, C69, C70, C68, C67, Cu55, Cu59 and Cu54; C76 is bonded to O77, Cu61, Cu57 and Cu60.", "eV": {"r²SCAN+rVV10": 0.55, "rev-vdW-DF2": 0.78, "RPBE": 0.66}, "agreement": "The slab's 2 methods with dispersion agree on the sign, and span 0.23 eV, or 42% of r²SCAN+rVV10's value. RPBE, without dispersion, has the same sign as r²SCAN+rVV10."}], "rate_constants": {"about": "log₁₀ of rates in s⁻¹ over one saddle at one site, by harmonic transition-state theory. Each takes its method's energies, and r²SCAN+rVV10's quantum vibrations of the atoms that the zero-point terms cover, with those under 50 cm⁻¹ raised to that. The spread is that of the methods with dispersion. It isn't the whole error, since tunnelling, other paths, anharmonic motion and the other atoms' entropy are left out. None is given where a barrier is too low for the theory, or from a molecule that the method binds by under 3kT. They haven't been checked against measurements, and aren't rates of growth or etching.", "tables": [{"of": "From the surface before the step over the saddle.", "rates": [{"celsius": 100, "log10_per_second": {"r²SCAN+rVV10": 2.6, "rev-vdW-DF2": -1.4, "RPBE": -0.7}, "spread_in_decades": 4.0}, {"celsius": 200, "log10_per_second": {"r²SCAN+rVV10": 4.9, "rev-vdW-DF2": 1.7, "RPBE": 2.3}, "spread_in_decades": 3.2}, {"celsius": 300, "log10_per_second": {"r²SCAN+rVV10": 6.4, "rev-vdW-DF2": 3.8, "RPBE": 4.2}, "spread_in_decades": 2.6}, {"celsius": 400, "log10_per_second": {"r²SCAN+rVV10": 7.4, "rev-vdW-DF2": 5.2, "RPBE": 5.6}, "spread_in_decades": 2.2}]}, {"of": "Backwards from the path's end over the saddle.", "rates": [{"celsius": 100, "log10_per_second": {"r²SCAN+rVV10": 9.8, "rev-vdW-DF2": 10.8, "RPBE": 8.3}, "spread_in_decades": 1.0}, {"celsius": 200, "log10_per_second": {"r²SCAN+rVV10": 10.4, "rev-vdW-DF2": 11.2, "RPBE": 9.2}, "spread_in_decades": 0.8}, {"celsius": 300, "log10_per_second": {"r²SCAN+rVV10": 10.8, "rev-vdW-DF2": 11.4, "RPBE": 9.8}, "spread_in_decades": 0.6}, {"celsius": 400, "log10_per_second": {"r²SCAN+rVV10": 11.0, "rev-vdW-DF2": 11.6, "RPBE": 10.2}, "spread_in_decades": 0.6}]}]}, "states": {"about": "All of these are r²SCAN+rVV10's, unless a key names another method. An atom's number is its place in the cell, and a bonded neighbour is any atom within about 1.3 times the sum of the covalent radii, which at a saddle can be a mere contact. Energies count from the surface before the step, with any arriving gas far away. An imaginary wavenumber is from DFT's curvature along a direction that the optimiser's model gave, so its size is a lower limit. Stiff vibrations are the harmonic ones above 1300 cm⁻¹, of the atoms around the reacting bonds alone. Atoms' moments are Hirshfeld's. A d band's centre is taken from 10 eV below the Fermi level to 5 eV above. The dipole is the whole cell's, and is positive where its positive end is on top.", "in_order": [{"state": "the surface before the step", "is": "a minimum", "energy_eV": 0.0, "lengths_Å": {"Co65–C76": 1.74}, "stiff_vibrations_per_cm": [1863], "bonded_neighbours_Å": {"Co65": "C76 1.74, C67 2.07, C66 2.08, C68 2.11, C70 2.12, C69 2.13, Cu60 2.46, Cu55 2.47, Cu56 2.53", "C76": "O77 1.17, Co65 1.74, Cu60 2.08"}, "bader_charges_e": {"Co65": 0.51, "C76": 0.8}, "moments_muB": {"cell": 0.57, "Co65": 0.63, "C76": -0.03}, "work_function_eV": 4.28, "d_band_centres_from_the_fermi_level_eV": {"Co65": -1.55}, "dipole_e_Å": 0.32}, {"state": "the path's start", "is": "a minimum", "energy_eV": 0.0, "lengths_Å": {"Co65–C76": 1.74}}, {"state": "the saddle", "is": "a saddle", "energy_eV": 0.81, "lengths_Å": {"Co65–C76": 2.55}, "imaginary_wavenumber_per_cm": 213, "stiff_vibrations_per_cm": [1872], "bonded_neighbours_Å": {"Co65": "C67 2.10, C66 2.11, C68 2.12, C70 2.14, C69 2.14, Cu55 2.38, Cu56 2.40, Cu60 2.41", "C76": "O77 1.17, Cu60 1.87, Cu64 2.28"}, "bader_charges_e": {"Co65": 0.52, "C76": 0.75}, "moments_muB": {"cell": 1.56, "Co65": 1.5, "C76": 0.0}, "work_function_eV": 4.63, "dipole_e_Å": 0.16, "other_bonds_since_the_reactants": "Cu64–C76 formed"}, {"state": "the path's end", "is": "a minimum", "energy_eV": 0.61, "lengths_Å": {"Co65–C76": 4.07}, "stiff_vibrations_per_cm": [1835], "bonded_neighbours_Å": {"Co65": "C68 2.12, C67 2.15, C69 2.16, C66 2.22, C70 2.22, Cu56 2.33, Cu55 2.40, Cu51 2.53", "C76": "O77 1.17, Cu64 2.02, Cu61 2.02, Cu60 2.03"}, "bader_charges_e": {"Co65": 0.58, "C76": 0.72}, "moments_muB": {"cell": 2.32, "Co65": 2.13, "C76": 0.0}, "work_function_eV": 4.63, "dipole_e_Å": 0.16, "other_bonds_since_the_reactants": "Cu51–Co65, Cu61–C76 and Cu64–C76 formed, and Cu60–Co65 parted"}]}, "structures": {"about": "Positions in Å of the reacting groups and the atoms that hold them, with the vacuum along +z. The slab is periodic in its plane, so two bonded atoms may be printed a cell apart. The minima and saddles are r²SCAN+rVV10's.", "the path's start": "Cu60 6.28 3.64 12.20; Cu61 7.55 5.84 12.11; Cu64 8.83 3.66 12.10; Co65 5.06 2.84 14.18; C76 6.58 3.69 14.26; O77 7.50 4.18 14.80", "the saddle": "Cu60 6.30 3.66 12.18; Cu61 7.55 5.84 12.15; Cu64 8.82 3.66 12.15; Co65 4.99 2.84 14.02; C76 7.24 4.02 13.76; O77 7.74 4.23 14.79", "the path's end": "Cu60 6.21 3.61 12.30; Cu61 7.53 5.82 12.21; Cu64 8.80 3.65 12.18; Co65 4.00 2.44 14.01; C76 7.56 4.35 13.61; O77 7.61 4.34 14.78"}, "run_times": ["search for the lowest product with the learned potential PET-MAD and D3(BJ), 2 runs (79 atoms): 302 to 359 s each on 16 vCPUs (AMD EPYC, Intel Xeon).", "first guesses at the step's saddles with the learned potential PET-MAD and D3(BJ), 2 runs (79 atoms): 345 to 580 s each on 16 vCPUs (AMD EPYC).", "relaxations with a learned potential, and not DFT, 2 runs (79 atoms): 21 to 46 s each on one shared H100.", "checks of the proposed structures with the learned potential PET-MAD and D3(BJ), 3 runs (79 atoms): 19 to 103 s each on 8 vCPUs (AMD EPYC, Intel Xeon).", "r²SCAN+rVV10 relaxation in our DFT code, with the learned potential PET-MAD choosing the steps, 5 runs (64 to 79 atoms): 119 to 1,119 s each on 16 vCPUs (AMD EPYC, Intel Xeon).", "r²SCAN+rVV10 single point in our DFT code, with a search for lower electronic states, 5 runs (64 to 79 atoms): 710 to 2,778 s each on 16 vCPUs (AMD EPYC, Intel Xeon).", "r²SCAN+rVV10 relaxation of a molecule in our DFT code, with the learned potential PET-MAD choosing the steps, 2 runs (15 atoms): 43 to 126 s each on 8 vCPUs (AMD EPYC).", "r²SCAN+rVV10 single point of a molecule in our DFT code, with a search for lower electronic states (15 atoms): 55 s on 8 vCPUs (AMD EPYC).", "search for the step's paths with the learned potential PET-MAD and D3(BJ) (79 atoms): 1,017 s on 16 vCPUs (AMD EPYC).", "searches for saddles and their ends with a learned potential, and not DFT, 3 runs (79 atoms): 13 to 44 s each on one shared H100.", "turning groups about their bonds, with no energies: 2 s on 4 vCPUs (AMD EPYC).", "r²SCAN+rVV10 relaxation in our DFT code, with the learned potential PET-MAD choosing the steps, 6 runs (79 atoms): 466 to 1,508 s each on 32 vCPUs (AMD EPYC, Intel Xeon).", "r²SCAN+rVV10 single point in our DFT code, with a search for lower electronic states, 9 runs (79 atoms): 331 to 977 s each on 32 vCPUs (AMD EPYC, Intel Xeon).", "r²SCAN+rVV10 search for saddles and their ends in our DFT code, with the learned potential PET-MAD choosing the steps (79 atoms): 7,579 s on 32 vCPUs (AMD EPYC).", "rev-vdW-DF2 single point in our DFT code, with a search for lower electronic states, 2 runs (79 atoms): 339 to 414 s each on 32 vCPUs (AMD EPYC, Intel Xeon).", "RPBE single point in our DFT code, with a search for lower electronic states, 2 runs (79 atoms): 349 to 371 s each on 32 vCPUs (AMD EPYC, Intel Xeon).", "rev-vdW-DF2 single points on 2 structures in our DFT code, with a search for lower electronic states (79 atoms): 453 s on 32 vCPUs (Intel Xeon).", "RPBE single points on 2 structures in our DFT code, with a search for lower electronic states (79 atoms): 391 s on 32 vCPUs (AMD EPYC).", "r²SCAN+rVV10 force constants by finite differences in our DFT code, 3 runs (79 atoms): 1,591 to 1,982 s each on 32 vCPUs (AMD EPYC, Intel Xeon)."]}